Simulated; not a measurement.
{"subject": "Diffusion of one Nb adatom on diamond(111), with one H on each top C atom", "series": ["Adatoms on diamond(111), with one H on each top C atom, in which the adatom changes"], "substrate": "The cell has C₉₆H₃₂ and one adatom, in 10.06 × 10.06 Å at 120°, and is 22.3 Å high. The slab was cut from the bulk crystal, with 3 bilayers and an H-capped back. The lowest bilayer and its H are held. Its lattice constants are r²SCAN+rVV10's. The clean slab was relaxed in each semilocal method, also from one random shake, which found nothing lower by over 0.02 eV.", "method": {"r²SCAN+rVV10": "Plane-wave PAW in the DFT code, with a cutoff of 510 eV (the middle of a smooth one), 2 × 2 k-points centred on Γ, Gaussian smearing of 0.01 eV extrapolated to zero, and a dipole correction. Spin is collinear, with a free moment. Each site and saddle is converged to 0.03 eV/Å on DFT's own forces, and each saddle's DFT curvature along its path is negative or nearly zero, unless a doubt says otherwise. Forces had an SCF tolerance of 1e-6 eV an atom, which is looser than the default. Each energy had the default, and the program's search for lower electronic states.", "rev-vdW-DF2": "Converged in the same way in the same cell, with a cutoff of 510 eV. Its points began at r²SCAN+rVV10's, and it had no search of its own for other sites or paths.", "PBEsol": "Converged in the same way in the same cell, with a cutoff of 510 eV. Its points began at r²SCAN+rVV10's, and it had no search of its own for other sites or paths.", "HSE06+D3(BJ)": "Single points on r²SCAN+rVV10's structures, at 510 eV, with the search for lower electronic states. D3 has its published weights, under which its coefficients can jump along a path, so the barriers are HSE06's without it. Only each route's highest saddle was repeated.", "search": "The learned potential PET-MAD-S v1.6.0 and then PET-OMat-S v1.0.0, corrected to this case's 257 r²SCAN+rVV10 points, proposed the structures. From 6 unlike places it found 9 sites and traced 33 paths between sites. Exchange with the surface's atoms isn't covered. Every energy here is DFT's, but which sites a saddle joins, and the stability of each point in other directions, rest on that corrected potential. Two uncorrected potentials also relaxed starts on and between the surface's caps. DFT tried 2 proposals of theirs, which gave no site under the lowest until then. Routes that stop at a minimum beneath the surface weren't sought.", "left_out": "The energies have no zero-point or thermal part, and no spin–orbit coupling. The cell is neutral, and the surface has no defects but those named."}, "known_errors": ["Against 87 measured barriers on flat faces, mostly of metals, r²SCAN+rVV10's median error is 26% (0.08 eV), more often too high than too low, which misses our mark of 20%. Between cases that share an adatom or a substrate and differ by over 0.1 eV, it has the right order in 169 of 186 pairs, with a mean error of 47% of the mean difference. The measurements have errors too, and those of different laboratories sometimes differ severalfold. Only 9 of them aren't on metals (Ge(001), Si(001), TiO2(110), graphene), and there the median error is 31% (0.09 eV), or 26% in PBEsol.", "Against 26 measured adsorption energies of metal atoms, nearly all on metals, r²SCAN+rVV10's median error is 26% (0.53 eV; always guessing the measured median gives 15%), and it binds too strongly in 21. That misses our mark of 10%.", "A harder search from other starts, begun on another potential, was made for 19 random cases of this sort (4 slower ones, on the less symmetric faces above all, had not ended, and may do worse). It changed 1 of 18 barriers by over 0.03 eV (+0.12 eV), and 3 more had a value in only one of the searches. Rearranged structures are only met by chance, and it met one over 0.1 eV below the usual search's lowest in 4 of those cases. In one its lowest site was 0.1 eV (3%) lower.", "Thicker or wider slabs of this sort weren't tried with an adatom."], "meanings": "An adsorption energy is from the clean slab and the free atom, and is negative where the atom binds. A barrier for hopping is the highest saddle on the lowest route that was found from the adatom's lowest site to a copy of it, less that site's energy. A structure counts as rearranged, and not as a site, if an atom of the slab has left its place, or if the adatom lies over 2 Å below where it would touch the slab from above (by covalent radii). Hydrogen isn't counted in that height, and at a site the hydrogens may have turned, and one may have left its atom, by up to 4.2 Å.", "doubts": ["Some of these results are doubtful; see the notes after them."], "energies_eV": {"adsorption energy": {"r²SCAN+rVV10": -1.049, "rev-vdW-DF2": -1.24, "PBEsol": -1.302, "HSE06+D3(BJ)": -1.085}, "adsorption energy in the rearranged structure": {"r²SCAN+rVV10": -1.113}}, "not_found": ["PBEsol lacks a value where it didn't converge on such a point near the leading method's.", "The barrier for hopping in the easiest direction isn't given in r²SCAN+rVV10, rev-vdW-DF2 and HSE06, as r²SCAN+rVV10's lowest route runs below the site from which it starts, by 2.18 eV on the corrected potential (though DFT converged no well as deep), so the atom may be trapped on the way. That route's top lies 0.63, 0.83 and 0.50 eV above the site."], "agreement_between_methods": ["The adsorption energy spans 0.253 eV among these 4 methods, or 22% of their mean size.", "They agree on the sign of each energy that more than one of them gives."], "sites_and_saddles_in_r²SCAN+rVV10": {"lowest site": {"nearest_neighbours_A": "1 H at 1.82, 1 H at 2.15, 1 C at 2.21", "height_over_the_clean_slab's_outermost_atom_A": 0.99, "most_displaced_atom_of_the_slab": "H, by 2.41 Å, with its neighbours 1 Nb at 1.82 Å", "adatom's_Bader_charge_e": 1.04, "adatom's_Hirshfeld_moment_muB": 2.59, "cell's_moment_muB": 3.0, "highest_filled_and_lowest_empty_level_at_the_sampled_k_points_from_the_vacuum_eV": {"r²SCAN+rVV10": [-4.23, -3.05], "HSE06+D3(BJ)": [-4.5, -2.42]}, "atoms_around_the_adatom_A": "Nb 0.00 0.00 0.00; H 0.64 -1.13 1.27; H -1.89 -0.32 -0.97; C 0.71 -0.29 -2.07; H -0.55 1.96 -0.98; C -0.54 0.44 -2.59; H -0.55 -2.48 -0.99; C -1.80 -0.29 -2.11; C -0.54 1.90 -2.10; H 1.97 1.90 -0.99; C 0.71 -1.73 -2.57; C 1.96 0.43 -2.57; C -0.55 -2.47 -2.10; H 1.97 -2.46 -0.98; H 3.23 -0.29 -0.98; C 1.97 1.89 -2.10; C -1.80 -1.75 -2.58; H -3.06 1.89 -0.99; C 0.72 2.62 -2.58; C 1.97 -2.47 -2.09; C 3.23 -0.29 -2.09; C -3.06 0.44 -2.58; H -3.06 -2.47 -0.99; C -1.81 2.62 -2.58; C -3.06 1.89 -2.09; C -0.55 0.44 -4.14"}, "saddle of the hop, whose barrier isn't given": {"energy_over_the_lowest_site_eV": 0.629, "nearest_neighbours_A": "2 H at 2.47, 1 H at 2.92, 1 H at 3.15, 2 C at 3.47", "height_over_the_clean_slab's_outermost_atom_A": 2.12, "most_displaced_atom_of_the_slab": "H, by 0.01 Å", "adatom's_Bader_charge_e": 0.08, "adatom's_Hirshfeld_moment_muB": 4.61, "cell's_moment_muB": 5.0, "highest_filled_and_lowest_empty_level_at_the_sampled_k_points_from_the_vacuum_eV": {"r²SCAN+rVV10": [-3.6, -2.88], "HSE06+D3(BJ)": [-4.15, -2.24]}, "adatom's_rough_share_of_the_motion_along_the_path": 0.98, "atoms_around_the_adatom_A": "Nb 0.00 0.00 0.00; H 1.27 0.16 -2.11; H -1.27 0.16 -2.11; H 0.00 -2.02 -2.12; H 0.00 2.33 -2.12; C 1.26 0.15 -3.23; C -1.26 0.15 -3.23; C 0.00 -2.02 -3.22; C 0.00 0.88 -3.71; H 2.51 -2.02 -2.12; H -2.51 -2.02 -2.12; C 0.00 2.33 -3.22; H 2.51 2.33 -2.12; H -2.51 2.33 -2.12; C 1.26 -1.30 -3.71; C -1.26 -1.30 -3.71"}, "other site 1": {"energy_over_the_lowest_site_eV": 0.599, "nearest_neighbours_A": "1 H at 2.21", "height_over_the_clean_slab's_outermost_atom_A": 2.11, "most_displaced_atom_of_the_slab": "H, by 0.05 Å", "adatom's_Bader_charge_e": 0.05, "adatom's_Hirshfeld_moment_muB": 4.62, "cell's_moment_muB": 5.0, "highest_filled_and_lowest_empty_level_at_the_sampled_k_points_from_the_vacuum_eV": {"r²SCAN+rVV10": [-3.55, -2.8]}, "atoms_around_the_adatom_A": "Nb 0.00 0.00 0.00; H -0.54 0.35 -2.11; H 0.75 -1.84 -2.10; H 2.00 0.33 -2.10; C -0.51 0.33 -3.23; H -1.76 -1.85 -2.10; H 0.75 2.50 -2.10; H -3.02 0.33 -2.10; H -1.76 2.50 -2.10; C 0.75 -1.85 -3.21; C 2.01 0.33 -3.21; C -0.51 -1.13 -3.70; C 0.75 1.06 -3.70; C -1.76 -1.85 -3.21; C 0.75 2.51 -3.21"}, "other site 2": {"energy_over_the_lowest_site_eV": 0.6, "nearest_neighbours_A": "1 H at 2.22", "height_over_the_clean_slab's_outermost_atom_A": 2.1, "most_displaced_atom_of_the_slab": "H, by 0.05 Å", "adatom's_Bader_charge_e": 0.05, "adatom's_Hirshfeld_moment_muB": 4.62, "cell's_moment_muB": 5.0, "highest_filled_and_lowest_empty_level_at_the_sampled_k_points_from_the_vacuum_eV": {"r²SCAN+rVV10": [-3.56, -2.81]}, "atoms_around_the_adatom_A": "Nb 0.00 0.00 0.00; H 0.51 -0.47 -2.11; H -0.79 1.74 -2.10; H -2.04 -0.44 -2.10; H 1.72 1.73 -2.10; C 0.47 -0.44 -3.23; H -0.79 -2.61 -2.10; H 2.98 -0.44 -2.10; C -0.79 1.74 -3.21; H 1.72 -2.61 -2.10; C -0.79 0.29 -3.70; C -2.05 -0.44 -3.21; C 1.73 1.74 -3.21; C 1.73 0.29 -3.70; C 0.47 -1.89 -3.70"}, "rearranged structure": {"energy_over_the_lowest_site_eV": -0.064, "nearest_neighbours_A": "2 H at 1.77, 1 H at 2.10, 2 C at 2.17, 1 C at 2.28, 1 C at 2.57", "height_over_the_clean_slab's_outermost_atom_A": 0.64, "most_displaced_atom_of_the_slab": "H, by 1.71 Å, with its neighbours 1 Nb at 1.77 Å", "adatom's_Bader_charge_e": 1.53, "adatom's_Hirshfeld_moment_muB": 0.89, "cell's_moment_muB": 1.0, "highest_filled_and_lowest_empty_level_at_the_sampled_k_points_from_the_vacuum_eV": {"r²SCAN+rVV10": [-4.32, -2.73]}, "atoms_around_the_adatom_A": "Nb 0.00 0.00 0.00; H -0.99 -1.22 0.80; H 0.99 -1.22 0.81; H 0.00 2.00 -0.64; C 1.26 -0.36 -1.73; C -1.26 -0.36 -1.73; C 0.00 0.38 -2.25; C 0.00 1.86 -1.77; H 0.00 -2.55 -0.65; C 0.00 -2.53 -1.75; C 1.25 -1.80 -2.23; C -1.26 -1.80 -2.23; H 2.51 1.85 -0.63; H -2.51 1.85 -0.63; C 2.51 0.38 -2.20; C -2.51 0.38 -2.20; C 2.51 1.84 -1.74; C -2.52 1.84 -1.74; H 2.50 -2.52 -0.64; H -2.51 -2.52 -0.64; C 1.26 2.57 -2.24; C -1.27 2.57 -2.24; C 0.00 0.38 -3.80; H 3.77 -0.36 -0.63; H -3.78 -0.36 -0.63; C 2.51 -2.52 -1.74; C -2.52 -2.52 -1.74; C 3.77 -0.35 -1.73; C -3.78 -0.35 -1.73"}}, "clean_surface": {"band_edges_on_a_Γ_centred_3x3_mesh_from_the_vacuum_eV": {"r²SCAN+rVV10": [-3.81, -0.71], "HSE06+D3(BJ)": [-4.24, -0.72]}, "the_same_at_the_k_points_of_the_adatom's_runs,_which_can_miss_the_edges": {"r²SCAN+rVV10": [-3.81, -0.7], "HSE06+D3(BJ)": [-4.24, -0.72]}}, "free_atom": {"moment_muB": {"r²SCAN+rVV10": 5.0, "rev-vdW-DF2": 5.0, "PBEsol": 5.0, "HSE06+D3(BJ)": 5.0}, "has_fractional_occupations_in": ["rev-vdW-DF2", "PBEsol"]}, "notes_on_the_results": {"doubts": ["The search in r²SCAN+rVV10 ended with a site or path that DFT hadn't converged and that might change a barrier.", "The search met a structure in which the atom has gone beneath the surface, or displaced or reacted with its atoms, and which is 0.06 eV lower in r²SCAN+rVV10. So any barriers are those of a metastable adatom, and the barrier to that structure, which wasn't calculated, may be lower.", "In r²SCAN+rVV10 a path between sites that is lower than the hop leads down into a rearranged structure, on the corrected potential. It wasn't counted as a hop, so the atom may well sink or react before it hops, and no rates are given.", "At the lowest site one C–H bond has gone from 1.10 to 3.44 Å, with that H 1.82 Å from the adatom. So the adsorption energy includes a partial or whole reaction with the surface, and a hop may break and remake such bonds.", "In r²SCAN+rVV10, rev-vdW-DF2 and HSE06+D3(BJ) the spin differs between a site and its saddle. The barrier assumes that it changes freely, and a crossing of the two states elsewhere on the path could lie higher."]}, "run_times": ["r²SCAN+rVV10 relaxation of a clean slab (128 atoms): 45 s on 16 vCPUs (AMD EPYC).", "search for sites and paths on the learned potential PET-MAD-S v1.6.0 (129 atoms): 389 s on 16 vCPUs (AMD EPYC).", "r²SCAN+rVV10 single points that steer the search in the DFT code, 27 runs (129 atoms): 13 to 29 s each on one H100.", "search for sites and paths on the learned potential PET-OMat-S v1.0.0, corrected to the DFT points so far, 10 runs (129 atoms): 776 to 15,134 s each on 16 vCPUs (AMD EPYC, Intel Xeon).", "r²SCAN+rVV10 points that settle a minimum, and its search for lower states, in the DFT code, 7 runs (129 atoms): 50 to 132 s each on one H100.", "r²SCAN+rVV10 points that settle a saddle, and its search for lower states, in the DFT code, 19 runs (129 atoms): 46 to 299 s each on one H100.", "search for sites between the caps, on the learned potential PET-MAD-S v1.6.0 (129 atoms): 98 s on 16 vCPUs (AMD EPYC).", "search for sites between the caps, on the learned potential PET-OMat-S v1.0.0 (129 atoms): 119 s on 16 vCPUs (AMD EPYC).", "r²SCAN+rVV10 single point of a clean slab, with the search for lower states, in the DFT code (128 atoms): 45 s on 16 vCPUs (AMD EPYC).", "r²SCAN+rVV10 states of a free atom in the DFT code (1 atoms): 89 s on 8 vCPUs (AMD EPYC).", "r²SCAN+rVV10 single point of a clean slab, for its band edges, in the DFT code (128 atoms): 9 s on one H200.", "r²SCAN+rVV10 single points for the adatom's vibrations in the DFT code, 2 runs (129 atoms): 20 to 35 s each on one H100.", "rev-vdW-DF2 relaxation of a clean slab, 2 runs (128 atoms): 20 to 63 s each on 16 vCPUs (AMD EPYC).", "rev-vdW-DF2 single point of a clean slab, with the search for lower states, in the DFT code (128 atoms): 54 s on 16 vCPUs (AMD EPYC).", "rev-vdW-DF2 states of a free atom in the DFT code (1 atoms): 48 s on 8 vCPUs (AMD EPYC).", "rev-vdW-DF2 points that settle a minimum, and its search for lower states, in the DFT code (129 atoms): 38 s on one H100.", "rev-vdW-DF2 points that settle a saddle, and its search for lower states, in the DFT code (129 atoms): 143 s on one H100.", "PBEsol relaxation of a clean slab, 2 runs (128 atoms): 10 to 36 s each on 16 vCPUs (AMD EPYC).", "PBEsol single point of a clean slab, with the search for lower states, in the DFT code (128 atoms): 37 s on 16 vCPUs (AMD EPYC).", "PBEsol states of a free atom in the DFT code (1 atoms): 17 s on 8 vCPUs (AMD EPYC).", "PBEsol points that settle a minimum, and its search for lower states, in the DFT code (129 atoms): 40 s on one H100.", "PBEsol points that settle a saddle, and its search for lower states, in the DFT code (129 atoms): 81 s on one H100.", "HSE06+D3(BJ) single point of a clean slab, with the search for lower states, in the DFT code (128 atoms): 29 s on one H200.", "HSE06+D3(BJ) states of a free atom in the DFT code (1 atoms): 251 s on 8 vCPUs (AMD EPYC).", "HSE06+D3(BJ) single point of a clean slab, for its band edges, in the DFT code (128 atoms): 12 s on one H200.", "HSE06+D3(BJ) single points, with the search for lower states, in the DFT code (129 atoms): 100 s on one H100."]}